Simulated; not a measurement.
{"formula": "DyYCu2O2Se2", "space_group": "P4mm", "property": "relaxed structure and formation energy", "method": {"name": "r²SCAN", "program": "our DFT code", "known_error": "On compounds of trivalent lanthanides with 4f in the core in our tests, it missed measured volumes by 1.5% and five formation enthalpies by 0.1 eV per atom on average. Its competing phases and elements may have used any of our builds. Put on one zero, their energies agreed within 0.13 meV per atom in nine of ten, but about one magnetic run in fifty ended in another state."}, "notes": ["A learned potential took the relaxation's first steps, and DFT finished it. No distortion of lower symmetry was looked for, except any that an order of spins or orbitals brings, so the crystal may be unstable against one.", "The hull is built from a list of measured and predicted phases of these elements, in the same method. Most of those were relaxed by a learned potential and then loosely by DFT, which in a few left the potential's cell as it was.", "A label such as Se1 counts that element's sites, in the structure's order.", "Our list of phases has no other structure of this formula, so none was compared.", "Dy is calculated as trivalent, with its 4f electrons held in the core, so their moment and levels are left out. Its PAW file is pslibrary's, regenerated with an added f projector that was set by agreement with VASP.", "Holding 4f in the core leaves false steps in formation energy from one lanthanide to the next. In our tests against measurement, and relative to La₂O₃, the sesquioxides in plain r²SCAN are bound too weakly by 0.4 eV for each Pr, 0.25 for Nd and 0.1 for Sm, and too strongly by up to 0.1 for Tb to Er and 0.2 for Tm. Gd's and Lu's, with 4f in the valence, are 0.15 and 0.2 too weak on that scale. The steps are smaller in alloys. The energy above the hull mostly cancels these steps. A frozen 4f shell overstates the lanthanides' contraction. In our r²SCAN tests against measured cells, insulators' volumes were typically 2% too large with Pr or Nd and 1 to 2% too small with Dy to Tm, against 0.5% too large with Y, La or Lu.", "r²SCAN puts Cu's and Ag's filled d levels too high, so such a compound's gap is typically 0.6 to 1.1 eV too narrow, and can close."], "structure": {"cell": {"a": 3.866, "c": 8.733}, "sites": [["Dy", "1a", 0, 0, 0], ["Y", "1b", 0.5, 0.5, 0.2561], ["Cu", "2c", 0.5, 0, 0.6291], ["O", "2c", 0.5, 0, 0.1279], ["Se", "1a", 0, 0, 0.4467], ["Se", "1b", 0.5, 0.5, 0.8105]], "relaxed_in": "r²SCAN", "before_relaxation": {"source": "a calculated one from the Open Quantum Materials Database", "space_group": "P4mm", "cell": {"a": 3.875, "c": 8.733}, "sites": [["Dy", "1a", 0, 0, 0], ["Y", "1b", 0.5, 0.5, 0.2583], ["Cu", "2c", 0.5, 0, 0.6292], ["O", "2c", 0.5, 0, 0.1282], ["Se", "1a", 0, 0, 0.4461], ["Se", "1b", 0.5, 0.5, 0.8113]]}}, "values": {"formation_energy_eV_per_atom": -2.199, "energy_above_hull_meV_per_atom": 12, "band_gap_eV": 1.75, "gap_is_direct": true, "least_direct_gap_eV": 1.75, "density_g_per_cm3": 7.23, "volume_Å3_per_atom": 16.31, "magnetic_order_without_4f_moments": "none", "dimensions_of_bonding": 3, "is_polar": true, "nearest_neighbours_Å": {"Dy–O": 2.23, "Y–O": 2.23, "Cu–Se": 2.5}, "neighbours": {"Dy": "4 O at 2.23 Å and 4 Se at 3.20 Å [1 more Se at 3.90 Å]", "Y": "4 O at 2.23 Å and 4 Se at 3.20 Å [1 more Se at 3.89 Å]", "Cu": "4 Se at 2.50 Å and 4 Cu at 2.73 Å [CuSe₄ tetrahedron, angles 101 to 114°]", "O": "2 Dy at 2.23 Å and 2 Y at 2.23 Å", "Se1": "4 Cu at 2.50 Å and 4 Y at 3.20 Å", "Se2": "4 Cu at 2.50 Å and 4 Dy at 3.20 Å"}, "shortest_distances_of_other_pairs_Å": {"Dy–Y": 3.53, "Dy–Cu": 3.77, "Y–Cu": 3.79, "Dy–Dy": 3.87, "Y–Y": 3.87}, "lowest_mixture_of_other_formulas": [{"formula": "Cu3Se2", "space_group": "P-42_1m", "share_of_atoms": 0.312, "formation_energy_eV_per_atom": -0.191, "structure_is_from": "the Materials Project"}, {"formula": "Dy2O2Se", "space_group": "P-3m1", "share_of_atoms": 0.312, "formation_energy_eV_per_atom": -3.463, "structure_is_from": "the Materials Project"}, {"formula": "Y2O2Se", "space_group": "P-3m1", "share_of_atoms": 0.312, "formation_energy_eV_per_atom": -3.421, "structure_is_from": "the Materials Project"}, {"formula": "Cu", "share_of_atoms": 0.062}], "energy_above_that_mixture_meV_per_atom": 12}, "notes_on_the_results": {"notes": ["Through its 4 O and 4 Se, Dy shares faces with 4 Dy, edges with 4 Y and 4 Cu, and corners with 4 Dy and 8 Cu. Through its 4 O and 4 Se, Y shares faces with 4 Y, edges with 4 Dy and 4 Cu, and corners with 4 Y and 8 Cu. Through its 4 Se, Cu shares edges with 2 Dy, 2 Y and 4 Cu, and corners with 4 Dy, 4 Y and 4 Cu (Cu–Se–Cu 101°).", "The formation energy is relative to hcp Dy (taken without spin, though weak 5d moments would lower that metal by about 20 meV per atom in r²SCAN with 4f frozen), hcp Y (ferromagnetic in r²SCAN, unlike the real metal; the moments lower that metal by about 40 meV per Y atom), fcc Cu, O₂ molecules and trigonal Se.", "No moments survive from a start with parallel spins.", "The band gap is direct, at Γ."]}, "run_times": {"relaxation_and_ground_state": ["The learned potential PET-OMat, first guess at the structure, which DFT may not use (8 atoms): 16 s on 4 vCPUs (Intel Xeon).", "Our DFT code, r²SCAN single point, 2 runs (8 atoms): 27 s (72 k-points, spin-polarised) and 29 s (294 k-points) on 4 vCPUs (Intel Xeon).", "Our DFT code, r²SCAN relaxation (8 atoms, 72 k-points, 6 steps): 27 s on 4 vCPUs (Intel Xeon).", "Our DFT code, r²SCAN single point with band energies, 2 runs (8 atoms, 72 k-points): 16 s (bands at 3 k-points) and 27 s (bands at 63 k-points) on 4 vCPUs (Intel Xeon).", "Together these used 9.5 vCPU-minutes."]}}